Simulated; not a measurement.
{"formula": "Y2PI2", "space_group": "P-3m1", "property": "relaxed structure and formation energy", "method": {"name": "r²SCAN+rVV10", "program": "our DFT code", "known_error": "On layered crystals in our tests, it missed measured formation enthalpies by 0.08 eV per atom and volumes by 1.9% on average. Its competing phases and elements may have used any of our builds. Put on one zero, their energies agreed within 0.13 meV per atom in nine of ten, but about one magnetic run in fifty ended in another state."}, "notes": ["The values with spin–orbit coupling rest on a further run, with no atom moved. All the others leave it out. In our tests on six compounds, our DFT code and VASP differed by 0.01 eV per atom on average in the coupling's effect on the formation energy.", "The hull is built from a list of measured and predicted phases of these elements, in the same method. Most of those were relaxed by a learned potential and then loosely by DFT, which in a few left the potential's cell as it was.", "In our tests the cohesive energies of 22 transition metals missed by 0.4 eV per atom on average, and a compound carries its elements' errors in proportion.", "The states at the Fermi level are averaged over about 0.1 eV.", "Our list of phases has no other structure of this formula, so none was compared."], "structure": {"cell": {"a": 4.089, "c": 10.541}, "sites": [["Y", "2d", "1/3", "2/3", 0.1409], ["P", "1a", 0, 0, 0], ["I", "2d", "1/3", "2/3", 0.6654]], "relaxed_in": "r²SCAN+rVV10", "before_relaxation": {"source": "a calculated one from the Alexandria database", "space_group": "P-3m1", "cell": {"a": 4.113, "c": 11.326}, "sites": [["Y", "2d", "1/3", "2/3", 0.131], ["P", "1a", 0, 0, 0], ["I", "2d", "1/3", "2/3", 0.6876]]}}, "values": {"formation_energy_eV_per_atom": -1.771, "energy_above_hull_meV_per_atom": 0, "cohesive_energy_eV_per_atom": 4.8, "band_gap_eV": 0.0, "states_at_fermi_level_per_eV_per_atom": 0.28, "unenhanced_sommerfeld_coefficient_mJ_per_K2_per_mol_of_atoms": 0.66, "density_g_per_cm3": 5.03, "volume_Å3_per_atom": 30.52, "magnetic_order": "none", "formation_energy_with_spin_orbit_eV_per_atom": -1.76, "band_gap_with_spin_orbit_eV": 0.0, "states_at_fermi_level_with_spin_orbit_per_eV_per_atom": 0.28, "dimensions_of_bonding": 2, "is_polar": false, "nearest_neighbours_Å": {"Y–P": 2.79, "Y–I": 3.12}, "neighbours": {"Y": "3 P at 2.79 Å and 3 I at 3.12 Å [YP₃I₃ octahedron, angles 82 to 94°]", "P": "6 Y at 2.79 Å", "I": "3 Y at 3.12 Å"}, "shortest_distances_of_other_pairs_Å": {"Y–Y": 3.79}, "lowest_mixture_of_other_formulas": [{"formula": "Y7PI12", "space_group": "R-3", "share_of_atoms": 0.667, "formation_energy_eV_per_atom": -1.567, "structure_is_from": "Alexandria"}, {"formula": "YP", "space_group": "Fm-3m", "share_of_atoms": 0.333, "formation_energy_eV_per_atom": -1.885, "structure_is_from": "the Materials Project"}], "energy_above_that_mixture_meV_per_atom": -98}, "notes_on_the_results": {"notes": ["DFT reaches this structure both by itself and after a learned potential has taken the relaxation's first steps. No distortion of lower symmetry was looked for, except any that an order of spins or orbitals brings, so the crystal may be unstable against one.", "Through its 3 P and 3 I, Y shares edges with 9 Y, and corners with 3 Y (Y–P–Y 180°).", "The strongest bonds, judged by their lengths, form layers, and the shortest contact between those is I–I at 4.21 Å.", "The formation energy is relative to hcp Y (ferromagnetic in r²SCAN+rVV10, unlike the real metal; the moments lower that metal by about 40 meV per Y atom), black P (measured enthalpies usually start from red P or else from white P, which lies higher) and solid I₂.", "The relaxed crystal is itself among the listed phases, one built by analogy with a form of La₂PI₂.", "No lower state came from starting with parallel spins."]}, "run_times": {"relaxation_and_ground_state": ["The learned potential PET-MAD, first guess at the structure, which DFT may not use (5 atoms): 20 s on 4 vCPUs (Intel Xeon).", "Our DFT code, r²SCAN+rVV10 single point, 5 runs (5 atoms): from 7 s (243 k-points, light settings) to 15 s (243 k-points, spin-polarised, light settings) on 4 vCPUs (Intel Xeon), summing to 51 s.", "Our DFT code, r²SCAN+rVV10 relaxation, 2 runs (5 atoms, 6 steps): 16 s (144 k-points) and 28 s (243 k-points) on 4 vCPUs (Intel Xeon).", "Our DFT code, r²SCAN+rVV10 relaxation, 2 runs (5 atoms, 5 steps): 9 s (144 k-points, spin-polarised) and 9 s (576 k-points) on 16 vCPUs (Intel Xeon).", "Our DFT code, r²SCAN+rVV10 single point with band energies (5 atoms, 400 k-points, bands at 206 k-points): 6 s on 16 vCPUs (Intel Xeon).", "Our DFT code, r²SCAN+rVV10 single point with density of states (5 atoms, 144 k-points, 1,152-point k-mesh for the density of states): 11 s on 4 vCPUs (Intel Xeon).", "Our DFT code, r²SCAN+rVV10+SOC single point with density of states (5 atoms, 144 k-points, 1,152-point k-mesh for the density of states): 15 s on 16 vCPUs (Intel Xeon).", "Together these used 19 vCPU-minutes."]}}